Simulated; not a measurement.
{"formula": "Fe4NiRh3", "space_group": "I4/mmm", "property": "relaxed structure and formation energy", "method": {"name": "r²SCAN", "program": "dft", "known_error": "On magnetic metals in our tests, it missed measured formation enthalpies by 0.08 eV per atom and volumes by 2% on average. Its competing phases and elements may have used any of our builds. Put on one zero, their energies agreed within 0.13 meV per atom in nine of ten, but about one magnetic run in fifty ended in another state."}, "notes": ["A learned potential took the relaxation's first steps, and DFT finished it. No distortion of lower symmetry was looked for, except any that an order of spins or orbitals brings, so the crystal may be unstable against one.", "The hull is built from a list of measured and predicted phases of these elements, in the same method. Most of those were relaxed by a learned potential and then loosely by DFT, which in a few left the potential's cell as it was.", "In our tests the cohesive energies of 22 transition metals missed by 0.4 eV per atom on average, and a compound carries its elements' errors in proportion.", "The states at the Fermi level are averaged over about 0.1 eV.", "A label such as Rh1 counts that element's sites, in the structure's order.", "The formation energy is relative to ferromagnetic bcc Fe, ferromagnetic fcc Ni and fcc Rh.", "Our list of phases has no other structure of this formula, so none was compared.", "r²SCAN puts the magnetic metals Cr, Fe and Co too low in energy beside many of their compounds, so one that has been made can seem unstable, most of all where that element is among its competing phases. In our tests, the formation energies of CoSb, Co₂P, Zr₂Co, HfCo₂, FeGe, FeSi and Cr₃Si lay about 0.1 to 0.2 eV per atom above measured ones, but those of Pt's alloys with Cr or Fe (CrPt₃, FePt, FePt₃ and Fe₃Pt) lay about as far below.", "The calculation leaves out spin–orbit coupling, which is strong on Rh, and can change or remove the moments, and with them the order and any gap.", "r²SCAN can give a metal moments that are too large, or that the real one lacks, and can choose the wrong order."], "caution": "Some of these results are doubtful; see the notes after them.", "values": {"formation_energy_eV_per_atom": -0.148, "energy_above_hull_meV_per_atom": 63, "cohesive_energy_eV_per_atom": 5.1, "band_gap_eV": 0.0, "states_at_fermi_level_per_eV_per_atom": 0.71, "unenhanced_sommerfeld_coefficient_mJ_per_K2_per_mol_of_atoms": 1.67, "density_g_per_cm3": 9.44, "volume_Å3_per_atom": 12.99, "magnetic_order": "ferromagnetic", "kind_of_order_is_decided_in_this_method": true, "net_moment_μB_per_formula_unit": 16.74, "dimensions_of_bonding": 3, "is_polar": false, "nearest_neighbours_Å": {"Fe–Ni": 2.56, "Fe–Rh": 2.56}, "neighbours": {"Fe": "2 Ni at 2.56 Å, 6 Rh (2 at 2.56, 2 at 2.58 and 2 at 2.59 Å) and 4 Fe at 2.86 Å", "Ni": "8 Fe at 2.56 Å and 4 Rh at 2.86 Å", "Rh1": "8 Fe at 2.56 Å and 4 Ni at 2.86 Å", "Rh2": "8 Fe (4 at 2.58 and 4 at 2.59 Å) and 4 Rh at 2.86 Å"}, "lowest_mixture_of_other_formulas": [{"formula": "Fe9Rh7", "space_group": "Pm-3m", "share_of_atoms": 0.667, "formation_energy_eV_per_atom": -0.226, "structure_is_by_analogy": true}, {"formula": "FeNi3", "space_group": "Pm-3m", "share_of_atoms": 0.167, "formation_energy_eV_per_atom": -0.13, "structure_is_from": "the Materials Project"}, {"formula": "FeRh", "space_group": "Pm-3m", "share_of_atoms": 0.167, "formation_energy_eV_per_atom": -0.235, "structure_is_from": "the Materials Project"}], "energy_above_that_mixture_meV_per_atom": 63}, "structure": {"cell": {"a": 4.049, "c": 12.684}, "sites": [["Fe", "8g", 0, 0.5, 0.1234], ["Ni", "2a", 0, 0, 0], ["Rh", "2b", 0, 0, 0.5], ["Rh", "4e", 0, 0, 0.2508]], "relaxed_in": "r²SCAN", "before_relaxation": {"source": "a calculated one from the Alexandria database", "space_group": "I4/mmm", "cell": {"a": 3.775, "c": 14.427}, "sites": [["Fe", "8g", 0, 0.5, 0.1222], ["Ni", "2a", 0, 0, 0], ["Rh", "2b", 0, 0, 0.5], ["Rh", "4e", 0, 0, 0.2512]]}}, "notes_on_the_results": {"notes": ["The crystal's relaxation moved far from the starting structure."]}, "run_times": {"relaxation_and_ground_state": ["The learned potential PET-OMat, first guess at the structure, which DFT may not use (8 atoms): 7 s on 4 vCPUs (Intel Xeon).", "r²SCAN single point, 17 runs: from 9 s (8 atoms, 400 k-points, light settings) to 38 s (16 atoms, 196 k-points, spin-polarised, light settings) on 4 vCPUs, summing to 6.2 min.", "r²SCAN single point, 6 runs (16 atoms, spin-polarised): from 8 s (200 k-points, light settings) to 25 s (432 k-points) on 16 vCPUs, summing to 82 s.", "r²SCAN relaxation, 4 runs (spin-polarised): from 10 s (8 atoms, 864 k-points, 6 steps) to 27 s (16 atoms, 200 k-points, 8 steps) on 16 vCPUs, summing to 64 s.", "r²SCAN single point with band energies (8 atoms, 864 k-points, bands at 184 k-points, spin-polarised): 11 s on 16 vCPUs (AMD EPYC).", "Together these used 67 vCPU-minutes."]}}